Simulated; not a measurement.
{"formula": "Ag2CdSnTe4", "space_group": "I-42m", "property": "Raman spectrum", "method": {"name": "harmonic modes at Γ, from force constants by displacements in r²SCAN+rVV10, and Born charges and Raman tensors by perturbation theory in r²SCAN, with Placzek's formula for a powder's areas at 532 nm and 300 K, off resonance", "program": "The DFT code, with our own scripts for the modes, their symmetries and their areas", "known_error": "In our tests on 40 insulators, half of 110 measured Raman lines were met within 1.4%, and nine in ten within 7%."}, "notes": ["Strongest means of largest area. Widths aren't calculated, and a narrow line may stand taller.", "Only a few kinds of bond are examined in naming a mode's motion, so it may also stretch others.", "The values leave out spin–orbit coupling.", "The remaining notes are on the crystal's structure and ground state.", "r²SCAN+rVV10 puts Cu's and Ag's filled d levels too high, so such a compound's gap is typically 0.6 to 1.1 eV too narrow, and can close.", "With spin–orbit coupling a gap in r²SCAN+rVV10 is usually too narrow, so it needn't be nearer the real one than the gap without."], "caution": "Some of these results are doubtful; see the notes after them.", "values": {"lines_allowed_by_symmetry": 14, "strongest_line_cm-1": null, "strongest_line_percent_of_area": null, "strongest_line_efficiency_1e-9_per_cm_per_sr": null, "total_efficiency_1e-9_per_cm_per_sr": null, "lines": [{"frequency_cm-1": 24, "symmetry": "E", "area_percent_of_strongest": null, "kinetic_energy_and_motion": "Te 41%, Ag 32%, Cd 22%"}, {"frequency_cm-1": 30, "symmetry": "B1", "area_percent_of_strongest": null, "kinetic_energy_and_motion": "Ag 69%, Te 31%"}, {"frequency_cm-1": 49, "symmetry": "B2", "area_percent_of_strongest": null, "kinetic_energy_and_motion": "Cd 39%, Te 38%, Sn 23%"}, {"frequency_cm-1": 50, "symmetry": "E", "area_percent_of_strongest": null, "kinetic_energy_and_motion": "Ag 40%, Te 39%, Sn 15%"}, {"frequency_cm-1": 106, "symmetry": "B2", "area_percent_of_strongest": null, "kinetic_energy_and_motion": "Ag 77%; stretches Ag–Te"}, {"frequency_cm-1": 108, "symmetry": "E", "area_percent_of_strongest": null, "kinetic_energy_and_motion": "Ag 49%, Cd 32%; stretches Ag–Te"}, {"frequency_cm-1": 122, "symmetry": "A1", "area_percent_of_strongest": null, "kinetic_energy_and_motion": "Te 100%"}, {"frequency_cm-1": 133, "symmetry": "E", "area_percent_of_strongest": null, "kinetic_energy_and_motion": "Te 53%, Ag 39%; stretches Ag–Te"}, {"frequency_cm-1": 134, "symmetry": "A1", "area_percent_of_strongest": null, "kinetic_energy_and_motion": "Te 100%"}, {"frequency_cm-1": 140, "symmetry": "E", "area_percent_of_strongest": null, "kinetic_energy_and_motion": "Te 60%, Cd 22%, Ag 18%; stretches Ag–Te"}, {"frequency_cm-1": 148, "symmetry": "B2", "area_percent_of_strongest": null, "kinetic_energy_and_motion": "Te 56%, Cd 43%"}, {"frequency_cm-1": 151, "symmetry": "B1", "area_percent_of_strongest": null, "kinetic_energy_and_motion": "Te 69%, Ag 31%; stretches Ag–Te"}, {"frequency_cm-1": 175, "symmetry": "E", "area_percent_of_strongest": null, "kinetic_energy_and_motion": "Sn 55%, Te 44%; stretches Sn–Te"}, {"frequency_cm-1": 186, "symmetry": "B2", "area_percent_of_strongest": null, "kinetic_energy_and_motion": "Sn 60%, Te 38%; stretches Sn–Te"}], "optical_modes_by_where_symmetry_allows_them": {"Raman": "2A1 + 2B1", "Raman and infrared": "4B2 + 6E", "neither Raman nor infrared": "A2"}, "mean_electronic_permittivity": null}, "structure": {"cell": {"a": 6.414, "c": 12.947}, "sites": [["Ag", "4d", 0, 0.5, 0.25], ["Cd", "2a", 0, 0, 0], ["Sn", "2b", 0, 0, 0.5], ["Te", "8i", 0.2458, 0.2458, 0.3713]], "relaxed_in": "r²SCAN+rVV10", "starting_structure": "a calculated one, made by putting other elements into a structure from the Materials Project or the Crystallography Open Database and relaxing it with the learned potential PET-OMat"}, "ground_state": {"method": "r²SCAN+rVV10", "program": "dft", "energy_above_hull_meV_per_atom": 26, "magnetic_order": "none"}, "notes_on_the_results": {"notes": ["In r²SCAN+rVV10 the crystal has almost no gap, so any laser would be in resonance.", "In r²SCAN+rVV10 the least direct gap is only 0.15 eV, under our limit of 0.3 eV, below which the response to a field may not be converged.", "In r²SCAN+rVV10 the least direct gap is only 0.15 eV, under our limit of 0.7 eV, below which a response of third order depends strongly on the gap, and may not be converged. So the lines' areas, the permittivity and any longitudinal frequency are unsettled, and nothing that rests on them counts as a value.", "Its lines under 50 cm⁻¹ aren't counted among the strongest, in the shares or in the efficiencies. They lie close to the laser's own line, and their areas go nearly as the inverse square of an unsure frequency. As calculated, and in percent of the strongest line above 50 cm⁻¹, those areas are 3 at 24, 3 at 30 and under 1 at 49 cm⁻¹.", "By the unsettled areas, the line of largest area above 50 cm⁻¹, at 134 cm⁻¹ and of symmetry A1, has an efficiency of 311627 × 10⁻⁹ per cm and steradian, and 78% of the area of all the transverse lines above 50 cm⁻¹. Together, they have 400622 × 10⁻⁹ per cm and steradian.", "In the vibration at 134 cm⁻¹, with the largest move of an atom taken as 0.1 Å, the first-order changes of length include +0.05 Å for Ag–Te (2.76 Å long) and −0.09 Å for Sn–Te (2.78 Å long).", "With a least direct gap of only 0.15 eV in r²SCAN+rVV10, the Raman strengths are rough, and in our test a gap of 1.2 eV gave ZnO the wrong strongest line. They grow fast as a gap narrows, so any error in the gap shows in them, and a laser of 2.33 eV that is near the real gap, or above it, gives other strengths, by resonance.", "Polar modes are given at their transverse frequencies, with only the Raman area that is scattered within about 15 cm⁻¹ of those. Their longitudinal and oblique waves scatter at other frequencies, up to 191 cm⁻¹, and are left out of the lines, the total and the shares.", "A separate calculation of its harmonic spectrum, by frozen waves, found no imaginary mode at its own wavevectors."]}, "run_times": {"this_property": ["r²SCAN+rVV10 finite-difference Γ-point phonons with their ground state (8 atoms, 147 k-points): 81 s on 16 vCPUs (AMD EPYC).", "r²SCAN+rVV10 finite-difference Γ-point phonons with their ground state (8 atoms, 600 k-points): 3.2 min on 16 vCPUs (AMD EPYC).", "r²SCAN DFPT permittivity and Born charges with their ground state (8 atoms, 147 k-points, 8×8×8 k-mesh for the density and further k-points of its own for the field's response): 59 s on 16 vCPUs (AMD EPYC).", "r²SCAN DFPT Raman tensors and χ⁽²⁾ with their ground state (8 atoms, 4×4×4 k-mesh, 7×7×7 k-mesh for the density and further k-points of its own for the field's response): 18 min on 16 vCPUs (AMD EPYC).", "Together these used 6.2 vCPU-hours."]}}